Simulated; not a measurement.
{"defect": "interstitial H", "place": "4.6 Å into the amorphous HfO₂ from interface 2, the N face, (000-1), of GaN under HfO₂", "stack": "HfO₂ on GaN(0001)", "series": ["interstitial H in a stack of HfO₂ on GaN(0001), by its depth at interface 2, the N face, (000-1), of GaN under HfO₂"], "model": "The clean cell has 263 atoms and is 11.5 × 11.5 Å in the plane. It repeats 13 Å of GaN and 10 Å of amorphous HfO₂, with no vacuum. The cell is a periodic stack of 13 Å of GaN(0001), at its own r²SCAN lattice in the plane, and 10 Å of amorphous HfO₂, of about 9.7 g/cm³. The channel's two faces have 14 Ga–O, 12 N–Hf, 3 N–H and 1 Ga–H bonds. The film has just enough oxygen to close every shell. The learned potentials NEP89 and PET-MAD melted the film and cooled it over about 110 ps, with restraints that kept the faces' chosen bonds, the layers and a small dipole, and kept it from crystallising. It was chosen from several such quenches for a clean gap and a weak field in the channel, in r²SCAN. r²SCAN made and undid 12 defects in it, to let it settle, and relaxed its atoms and its period. A real interface has many local structures, and this is only one model.", "method": "Plane-wave PAW DFT in our DFT code, with waves that fade out about a cutoff of 510 eV and end at 561, the one k-point (¼, ¼, ¼) and 0.01 eV of Gaussian smearing. The meta-GGA r²SCAN and the screened hybrid HSE06 each relaxed all the atoms, at a fixed lattice. The learned potential PET-MAD, which knows no charge, relaxed 74 starts near this site and proposed 30 forms. Rough neutral single points, and then the relaxed states' orbitals, suggested which charges could be stable with the Fermi level between about -0.9 and 4.6 eV on HSE06's scale below. No charge past ±4 was tried, nor past ±2 in a cell that differs from the clean one only by an O atom or an added H. r²SCAN relaxed the likeliest forms, and some that were built by rule, with the charge +1, 0 or −1. In each charge that it held, it also relaxed any new form among the lowest two that another learned potential found from those forms and 32 or more distortions. That search had two rounds, whose starts and forms are counted together, repeats included. The second had more and other distortions, and handed up to twice as many forms to r²SCAN. HSE06 relaxed the lowest of them and further starts, with the charge +1, 0 or −1. Each charge's lowest state was then solved again, in every functional, with a free spin and a search for lower electronic states. A charge counts only if it stays at the defect. Its periodic images are removed by this study's own solution of Komsa and Pasquarello's model, with a Gaussian charge and a fitted dipole between layers of calculated permittivity, lined up at the far atoms. As a check, HSE06 relaxed each state again in a cell of twice the area, without that search. A layer's band edges are calculated apart, in the same functional on a k-mesh, and lined up by the potential at its inner atoms. They are the bulk material's, and lack a thin layer's confinement, though a monolayer's are those of the lone sheet. A crystal's have r²SCAN's shift from spin–orbit coupling, which nothing else has, and a glass's lie in the tails of its bands. No energy has vibrations or temperature.", "known_errors": "Against 10 measured levels of dangling bonds at Si and SiC under SiO₂, HSE06 was 0.58 eV off on average (28% of the gap). That failed our check, as it did no better between like cases than predicting no change. On Si its +1/0 levels were on average 0.31 eV too low (28%), and its 0/−1 levels 0.13 eV too high (12%). On SiC those of a C adatom over a second-layer C, which may not be the measured centre, were 2.01 eV too high (62%). On the hollow site, which was tried afterwards, its +1/0 level was 0.43 eV too low (13%), and its 0/−1 level 0.92 eV too high (28%). Against 46 measured levels of main-group defects in bulk crystals, placed in the middle of such stacks' channels, HSE06 gave a value for 43, and was 0.13 eV off on average (7% of the gap). That missed our marks, but beat predicting no change between like cases. Against 24 measured levels of transition metals placed likewise, HSE06 was 0.18 eV off on average (13% of the gap). That passed our check. Against 9 measured levels in insulators, which are less surely assigned, HSE06 gave a value for 7, and was 0.54 eV off on average (8% of the insulator's calculated gap), mostly too low. That missed our marks, but beat predicting no change between like cases. Against 36 measured valence offsets at insulators, HSE06 was 0.73 eV off on average (36% of their size), mostly too low. That missed our marks, but beat predicting no change between like cases. HSE06's isotropic hyperfine couplings were a median of 22% from 9 measured ones. That missed our marks, but beat predicting no change between like cases. This stack's HSE06 barrier for holes from GaN into amorphous HfO₂, at its (0001) face, is 0.45 eV (75%) over the median of 5 laboratories' measurements, which span 1.1 eV. This stack's HSE06 barrier for holes from GaN into amorphous HfO₂, at its (000-1) face, is 0.71 eV (51%) under one laboratory's measurement. A 4×4 k-mesh moved r²SCAN's formation energies of seven defects by up to 0.03 eV (about 1%) in a stack on Si that is 12 Å wide, and a Si vacancy's by 0.18 eV (about 5%) in one of 11 Å. The search for forms had one round unless the method says two, and it can miss a lower one, above all in a glass. After one round, a harder search put some charge over 0.1 eV lower in r²SCAN in 18 of 70 random defects, by 0.55 eV on average (19% of those formation energies) and up to 1.3. After two, a third round did so in 8 of 50 others, by 0.47 eV on average (23% of those formation energies) and up to 1.0. A state with fewer than two unpaired electrons had our DFT code's light search for lower electronic states, and its standard one lowered none of 180 such states. In 139 defects, VASP's r²SCAN levels on the same structures differed by 0.02 eV on average (0.8% of the first layer's HSE06 gap).", "notes": ["In HSE06's charge 0 the H is no atom or hydride, but still a proton on an anion, and each electron beyond charge +1 lies on the stack's own atoms beside it.", "A cell of twice the area moves HSE06's energy of charge 0 by +0.17 eV, so the values aren't converged to better than that.", "The defect may have further levels in its own layer's wider gap, since a charge whose orbital lies in the bands of GaN can't be kept on it here.", "At a level outside the gap of GaN, one of the two charges would in time give its carrier to those bands. It stays at the defect here, since this thin cell's gap is wider or its own atoms hold it."], "conventions": "Edges, levels and orbitals count from each functional's own valence edge of GaN, where that layer comes nearest to the defect. A formation energy has the Fermi level there, and exchanges atoms with H₂ molecules. Atoms keep their numbers in the clean stack. The near atoms' places count from the defect's centre, with z across the layers. Each is at its periodic image nearest that, so a bond may cross the cell's edge. An IAO charge is an atom's charge in our DFT code's intrinsic atomic orbitals. A distortion includes any shift of whole layers against each other, which so small a cell can exaggerate.", "band_edges_eV": {"HSE06": {"GaN": {"valence": 0.0, "conduction": 3.21}, "amorphous HfO₂": {"valence": -0.91, "conduction": 4.64}}, "HISS": {"GaN": {"valence": 0.0, "conduction": 4.06}, "amorphous HfO₂": {"valence": -1.08, "conduction": 5.28}}, "TASK": {"GaN": {"valence": 0.0, "conduction": 3.11}, "amorphous HfO₂": {"valence": -0.78, "conduction": 4.54}}, "r²SCAN": {"GaN": {"valence": 0.0, "conduction": 2.36}, "amorphous HfO₂": {"valence": -0.72, "conduction": 3.73}}, "G₀W₀ from HSE06, in the bulk crystal, on HSE06's scale, with no like correction to the defect's levels": {"known_error": "G₀W₀'s edges aren't shown to be better than the hybrids'. It has no vertex terms or vibrations, its gap of Si is 1.41 eV, or 26% over the 1.12 measured at room temperature, and a start from r²SCAN made seven crystals' gaps 6 to 15% narrower.", "GaN": {"valence": -0.8, "conduction": 3.11}}}, "lowest held charges as the Fermi level rises through the gap of GaN": {"HSE06": ["+1", "−1"], "HISS": ["+1", "−1"], "TASK": ["+1", "−1"], "r²SCAN": ["+1", "−1"]}, "charge_transition_levels": [{"charges": "+1/0", "eV": {"HSE06": 3.74, "HISS": 4.17, "TASK": 3.65, "r²SCAN": 3.14}, "against GaN": {"over the conduction edge": ["HSE06", "HISS", "TASK", "r²SCAN"]}, "in_HSE06": {"both_charges_can_be_the_lowest": false, "mass_weighted_distortion_angstrom_root_u": 6.3, "note": "The two charges differ in their bonds, so the distortion and any relaxation energy include that rebonding, which may have a barrier.", "from the edges of GaN, eV": {"over_valence": 3.74, "under_conduction": -0.53}, "from the edges of amorphous HfO₂, eV": {"over_valence": 4.65, "under_conduction": 0.9}, "at the fixed atoms of charge 0": {"vertical_level_eV": 2.22, "relaxation_energy_eV": 1.52}, "eV in a cell of twice the area": 3.88}}, {"charges": "+1/−1", "eV": {"HSE06": 2.78, "HISS": 3.13, "TASK": 2.43, "r²SCAN": 2.18}, "against GaN": {"in the gap": ["HSE06", "HISS", "TASK", "r²SCAN"]}, "in_HSE06": {"both_charges_can_be_the_lowest": true, "mass_weighted_distortion_angstrom_root_u": 16.9, "note": "The two charges differ in their bonds, so the distortion and any relaxation energy include that rebonding, which may have a barrier.", "from the edges of GaN, eV": {"over_valence": 2.78, "under_conduction": 0.43}, "from the edges of amorphous HfO₂, eV": {"over_valence": 3.7, "under_conduction": 1.86}, "eV in a cell of twice the area": 2.77}}, {"charges": "0/−1", "eV": {"HSE06": 1.83, "HISS": 2.08, "TASK": 1.21, "r²SCAN": 1.22}, "against GaN": {"in the gap": ["HSE06", "HISS", "TASK", "r²SCAN"]}, "in_HSE06": {"both_charges_can_be_the_lowest": false, "mass_weighted_distortion_angstrom_root_u": 15.6, "note": "The two charges differ in their bonds, so the distortion and any relaxation energy include that rebonding, which may have a barrier.", "from the edges of GaN, eV": {"over_valence": 1.83, "under_conduction": 1.38}, "from the edges of amorphous HfO₂, eV": {"over_valence": 2.74, "under_conduction": 2.82}, "eV in a cell of twice the area": 1.67}}], "U = E(q+1) + E(q−1) − 2E(q), in eV, by q": {"0": {"HSE06": -1.92, "HISS": -2.09, "TASK": -2.44, "r²SCAN": -1.92}}, "charge_states": [{"charge": "+1", "formation_energy_eV": {"HSE06": -2.53, "HISS": -2.89, "r²SCAN": -1.91}, "in_HSE06": {"net_spin_moment_mu_B": 0, "atoms": [{"atom": "H264", "bonds_angstrom": {"O256": 0.963}, "iao_charge": 0.39}, {"atom": "O152", "bonds_angstrom": {"Ga137": 1.904, "Hf223": 2.053, "Hf238": 2.155}, "bond_angles_degrees": [111.2, 112.8, 127.2], "iao_charge": -0.76, "iao_charge_in_the_clean_stack": -0.79}, {"atom": "Hf222", "bonds_angstrom": {"O156": 2.05, "O179": 2.09, "O211": 2.113, "O218": 2.211, "O193": 2.216, "O235": 2.243, "O234": 2.42}, "iao_charge": 1.63, "iao_charge_in_the_clean_stack": 1.64}, {"atom": "O153", "bonds_angstrom": {"Ga138": 1.826, "Hf204": 1.945}, "bond_angles_degrees": [117.9], "iao_charge": -0.77, "iao_charge_in_the_clean_stack": -0.76}, {"atom": "O176", "bonds_angstrom": {"Hf223": 2.007, "Hf221": 2.167, "Hf184": 2.241, "Hf194": 2.642}, "bond_angles_degrees": [93.2, 96.6, 100.1, 107.0, 117.1, 137.6], "iao_charge": -0.76, "iao_charge_in_the_clean_stack": -0.77}, {"atom": "Hf238", "bonds_angstrom": {"O155": 1.915, "O158": 2.05, "O173": 2.132, "O218": 2.135, "O152": 2.155, "O195": 2.255}, "iao_charge": 1.54, "iao_charge_in_the_clean_stack": 1.52}, {"atom": "Hf178", "bonds_angstrom": {"O248": 1.989, "O240": 2.012, "O205": 2.055, "O199": 2.061, "O225": 2.235, "O171": 2.32}, "iao_charge": 1.51, "iao_charge_in_the_clean_stack": 1.51}, {"atom": "O186", "bonds_angstrom": {"Hf185": 2.02, "Hf196": 2.145, "Hf181": 2.351, "Hf184": 2.476}, "bond_angles_degrees": [86.7, 92.9, 94.5, 103.6, 144.1, 148.9], "iao_charge": -0.79, "iao_charge_in_the_clean_stack": -0.75}], "new_bonds_angstrom": {"O176–Hf221": 2.17, "Hf184–O186": 2.48, "O193–Hf222": 2.22, "Hf222–O234": 2.42, "O256–H264": 0.96}, "broken_bonds_angstrom": {"O152–Hf222": 3.29, "O153–Hf222": 2.87, "O176–Hf238": 2.99, "Hf178–O186": 3.31, "Hf226–O233": 3.26}, "largest_move_of_a_host_atom_angstrom": {"within 5 Å": 0.4, "beyond": 0.7}, "included_correction_for_periodic_images_eV": 0.05, "near_atoms_angstrom": {"H264": [0.02, 0.05, -0.08], "O256": [0.88, -0.39, -0.02], "O210": [0.49, 2.18, -0.79], "O262": [-1.32, 1.86, 0.86], "O239": [-1.18, -2.04, -0.66], "O246": [-1.53, 0.54, -1.88], "Hf261": [0.82, -2.51, -0.59], "O183": [0.68, 0.99, 2.5], "Hf263": [2.12, -0.32, 1.86], "Hf187": [2.24, 1.17, -1.35], "Hf212": [0.64, 2.62, 1.2], "O191": [2.44, 1.58, 0.72], "Hf192": [-2.85, -0.72, -0.95], "Hf177": [-1.6, 2.5, -1.12], "O248": [2.63, -1.87, 0.58], "O259": [1.09, 1.06, -2.96], "O232": [1.69, -1.74, -2.33], "O211": [-0.88, -1.78, -3.22], "O193": [-0.03, -3.88, -2.24], "O179": [-3.28, -1.93, -2.55], "O195": [-0.63, 3.81, -2.47], "O173": [-2.93, 2.76, -2.65], "O234": [-3.11, -3.69, -0.92], "O240": [4.88, -0.13, 1.12], "Hf178": [4.6, -2.09, 0.74], "Hf222": [-2.05, -3.53, -3.09], "O171": [-5.05, -1.42, -0.5], "O199": [4.38, -2.88, -1.15], "O225": [4.14, -1.89, 2.92], "Hf204": [-4.17, -0.94, -4.13], "Hf185": [-4.98, -3.08, -1.74], "O205": [4.4, -4.02, 1.42], "Hf181": [3.62, -4.85, -1.12], "O156": [-1.02, -3.67, -4.85], "Hf238": [-2.27, 4.33, -3.94], "Hf194": [-4.62, 2.19, -3.69], "Hf221": [4.88, 3.88, -1.33], "O218": [-1.83, -5.63, -2.42], "O158": [-3.18, 2.89, -5.07], "O235": [-4.14, -4.36, -3.11], "Hf184": [-3.76, 5.66, -0.86], "O153": [-3.8, -2.56, -5.14], "O155": [-0.75, 4.74, -5.02], "O176": [-4.85, 4.51, -2.45], "O186": [-5.55, -4.73, -0.73], "Hf196": [5.76, -5.6, 1.22], "O152": [-3.7, 5.54, -4.99], "Ga138": [-4.34, -2.63, -6.88], "Hf223": [-5.51, 5.56, -4.03], "Ga137": [-3.86, 5.76, -6.87]}}, "change of HSE06's formation energy in a cell of twice the area, eV": 0.04, "higher_forms_without_the_electronic_search": {"r²SCAN": [{"eV_higher": 0.15, "net_spin_moment_mu_B": 0, "new_bonds_angstrom": {"O225–Hf263": 2.7, "O256–H264": 0.97}, "broken_bonds_angstrom": {"Hf226–O233": 3.24}}, {"eV_higher": 0.44, "net_spin_moment_mu_B": 0, "new_bonds_angstrom": {"O246–H264": 0.99}}, {"eV_higher": 0.53, "net_spin_moment_mu_B": 0, "new_bonds_angstrom": {"O239–H264": 0.98}}, {"eV_higher": 0.66, "net_spin_moment_mu_B": 0, "new_bonds_angstrom": {"O210–H264": 0.99}, "broken_bonds_angstrom": {"Hf201–O210": 3.12}}, {"eV_higher": 0.83, "net_spin_moment_mu_B": 0, "new_bonds_angstrom": {"O262–H264": 0.98}}]}}, {"charge": "0", "formation_energy_eV": {"HSE06": 1.21, "HISS": 1.28, "r²SCAN": 1.23}, "in_HSE06": {"net_spin_moment_mu_B": 1, "atoms": [{"atom": "H264", "bonds_angstrom": {"O256": 0.971}, "iao_charge": 0.37}, {"atom": "Hf192", "bonds_angstrom": {"O246": 2.086, "O179": 2.113, "O207": 2.137, "O239": 2.144, "O216": 2.146, "O171": 2.376, "O200": 2.5}, "iao_charge": 1.36, "iao_charge_in_the_clean_stack": 1.55}, {"atom": "O152", "bonds_angstrom": {"Ga137": 1.9, "Hf223": 2.047, "Hf238": 2.171}, "bond_angles_degrees": [111.2, 112.8, 128.0], "iao_charge": -0.76, "iao_charge_in_the_clean_stack": -0.79}, {"atom": "Hf222", "bonds_angstrom": {"O156": 2.067, "O179": 2.09, "O211": 2.091, "O193": 2.197, "O218": 2.215, "O235": 2.257, "O234": 2.357}, "iao_charge": 1.62, "iao_charge_in_the_clean_stack": 1.64}, {"atom": "O153", "bonds_angstrom": {"Ga138": 1.81, "Hf204": 1.941}, "bond_angles_degrees": [121.6], "iao_charge": -0.77, "iao_charge_in_the_clean_stack": -0.76}, {"atom": "O176", "bonds_angstrom": {"Hf223": 1.996, "Hf221": 2.155, "Hf184": 2.239, "Hf194": 2.663}, "bond_angles_degrees": [92.9, 96.7, 100.2, 108.5, 117.6, 136.3], "iao_charge": -0.75, "iao_charge_in_the_clean_stack": -0.77}, {"atom": "Hf238", "bonds_angstrom": {"O155": 1.933, "O158": 2.057, "O173": 2.103, "O218": 2.118, "O152": 2.171, "O195": 2.264}, "iao_charge": 1.55, "iao_charge_in_the_clean_stack": 1.52}, {"atom": "Hf178", "bonds_angstrom": {"O248": 1.989, "O240": 2.012, "O205": 2.054, "O199": 2.064, "O225": 2.233, "O171": 2.278}, "iao_charge": 1.5, "iao_charge_in_the_clean_stack": 1.51}], "new_bonds_angstrom": {"O176–Hf221": 2.15, "Hf184–O186": 2.51, "O193–Hf222": 2.2, "Hf222–O234": 2.36, "Hf226–O262": 2.27, "O256–H264": 0.97}, "broken_bonds_angstrom": {"O152–Hf222": 3.35, "O153–Hf222": 2.96, "O176–Hf238": 2.99, "Hf178–O186": 3.31, "Hf201–O210": 3.12, "Hf226–O233": 3.37}, "largest_move_of_a_host_atom_angstrom": {"within 5 Å": 0.47, "beyond": 0.75}, "hirshfeld_spins": {"Hf192": 0.28, "Hf260": 0.23, "Hf177": 0.12, "O207": 0.04}, "hyperfine_couplings_MHz": [{"atom": "Hf192", "isotope": "Hf-177", "isotropic": 99.5, "principal_values": [86.9, 89.9, 121.6]}, {"atom": "Hf260", "isotope": "Hf-177", "isotropic": 62.6, "principal_values": [52.1, 56.3, 79.4]}, {"atom": "O207", "isotope": "O-17", "isotropic": -21.3, "principal_values": [-32.2, -16.0, -15.6]}, {"atom": "O262", "isotope": "O-17", "isotropic": -18.1, "principal_values": [-28.0, -13.2, -13.0]}], "localised_orbitals": [{"eV": 2.58, "spin": "up", "filling": 1.0, "share_on_the_near_atoms": 0.57, "largest_shares": {"Hf192": 0.21, "Hf260": 0.17, "H264": 0.11, "O207": 0.07}}], "included_correction_for_periodic_images_eV": 0.0, "near_atoms_angstrom": {"H264": [0.0, 0.0, 0.0], "O256": [0.88, -0.41, 0.0], "O210": [0.36, 2.05, -0.66], "O239": [-1.18, -2.0, -0.61], "O246": [-1.63, 0.55, -2.06], "Hf261": [0.83, -2.51, -0.58], "O183": [0.66, 1.0, 2.46], "Hf187": [2.16, 1.18, -1.34], "Hf263": [2.13, -0.3, 1.84], "O262": [-1.41, 2.37, 1.05], "O191": [2.44, 1.62, 0.72], "Hf192": [-2.83, -0.66, -0.86], "Hf212": [0.67, 2.7, 1.25], "Hf177": [-1.66, 2.4, -1.07], "O248": [2.64, -1.88, 0.59], "O259": [1.02, 1.09, -2.95], "O232": [1.7, -1.73, -2.33], "O216": [-2.88, -1.36, 1.17], "O211": [-0.86, -1.78, -3.22], "O207": [-3.82, 1.05, -0.05], "O193": [-0.03, -3.86, -2.21], "O195": [-0.66, 3.74, -2.42], "O179": [-3.26, -1.89, -2.53], "O173": [-3.0, 2.79, -2.63], "O234": [-3.08, -3.69, -0.93], "O240": [4.81, -0.08, 1.12], "Hf222": [-2.04, -3.5, -3.04], "O200": [-4.41, 0.41, -2.47], "Hf178": [4.61, -2.05, 0.75], "O171": [-5.06, -1.38, -0.48], "O199": [4.39, -2.84, -1.14], "O225": [4.16, -1.86, 2.93], "Hf204": [-4.15, -0.92, -4.11], "O205": [4.46, -3.97, 1.44], "O156": [-1.04, -3.68, -4.84], "Hf238": [-2.28, 4.31, -3.9], "Hf194": [-4.65, 2.21, -3.68], "O218": [-1.82, -5.63, -2.44], "Hf221": [4.89, 3.92, -1.31], "O158": [-3.18, 2.87, -5.06], "O235": [-4.14, -4.32, -3.12], "Hf184": [-3.74, 5.67, -0.87], "O155": [-0.72, 4.68, -4.99], "O153": [-3.88, -2.54, -5.15], "O176": [-4.87, 4.56, -2.45], "O152": [-3.7, 5.53, -4.99], "Ga138": [-4.35, -2.63, -6.89], "Hf223": [-5.51, 5.59, -4.03], "Ga137": [-3.85, 5.76, -6.87]}}, "change of HSE06's formation energy in a cell of twice the area, eV": 0.17, "higher_forms_without_the_electronic_search": {"r²SCAN": [{"eV_higher": 1.04, "net_spin_moment_mu_B": 1, "new_bonds_angstrom": {"Hf192–H264": 2.27, "Hf226–O262": 2.42, "Hf260–H264": 2.31}, "broken_bonds_angstrom": {"Hf226–O233": 3.25}}]}}, {"charge": "−1", "formation_energy_eV": {"HSE06": 3.04, "HISS": 3.36, "r²SCAN": 2.45}, "in_HSE06": {"net_spin_moment_mu_B": 0, "atoms": [{"atom": "H264", "bonds_angstrom": {"Hf192": 1.99, "Hf260": 2.018, "Hf177": 2.321}, "bond_angles_degrees": [97.9, 98.3, 101.7], "iao_charge": -0.23}, {"atom": "Hf201", "bonds_angstrom": {"O159": 2.081, "O195": 2.096, "O259": 2.108, "O175": 2.151, "O162": 2.224, "O229": 2.289, "O155": 2.812}, "iao_charge": 1.66, "iao_charge_in_the_clean_stack": 1.67}, {"atom": "O210", "bonds_angstrom": {"Hf177": 2.029, "Hf212": 2.052, "Hf187": 2.114}, "bond_angles_degrees": [107.4, 108.0, 141.9], "iao_charge": -0.75, "iao_charge_in_the_clean_stack": -0.77}, {"atom": "Hf226", "bonds_angstrom": {"O244": 2.116, "O182": 2.182, "O243": 2.19, "O262": 2.195, "O197": 2.196, "O231": 2.225, "O253": 2.252, "O206": 2.77}, "iao_charge": 1.63, "iao_charge_in_the_clean_stack": 1.64}, {"atom": "O233", "bonds_angstrom": {"Hf196": 2.095, "Hf250": 2.118, "Hf214": 2.404, "Hf184": 2.651}, "bond_angles_degrees": [82.1, 88.7, 97.4, 100.0, 152.1, 160.2], "iao_charge": -0.8, "iao_charge_in_the_clean_stack": -0.82}], "new_bonds_angstrom": {"Hf177–H264": 2.32, "Hf192–H264": 1.99, "Hf226–O262": 2.2, "Hf260–H264": 2.02}, "broken_bonds_angstrom": {"Hf201–O210": 3.08, "Hf226–O233": 3.18}, "largest_move_of_a_host_atom_angstrom": {"within 5 Å": 0.62, "beyond": 0.41}, "included_correction_for_periodic_images_eV": 0.05, "near_atoms_angstrom": {"O256": [1.17, -0.41, -0.11], "H264": [-1.59, 0.42, 0.25], "O210": [0.31, 2.11, -0.66], "O239": [-1.17, -2.02, -0.61], "Hf187": [2.01, 1.03, -1.3], "O246": [-1.6, 0.46, -2.06], "Hf261": [0.86, -2.43, -0.56], "O183": [0.63, 1.01, 2.42], "Hf263": [2.14, -0.3, 1.72], "Hf192": [-2.77, -0.73, -0.86], "O191": [2.42, 1.72, 0.7], "Hf177": [-1.67, 2.34, -1.04], "Hf212": [0.64, 2.74, 1.26], "O262": [-1.48, 2.5, 1.09], "O259": [0.97, 1.16, -2.97], "O232": [1.63, -1.63, -2.44], "O248": [2.61, -2.12, 0.84], "Hf260": [-2.85, 1.01, 1.71], "Hf214": [-2.02, -3.28, 0.82], "O175": [2.64, 2.91, -2.07], "O195": [-0.66, 3.85, -2.39], "O182": [0.04, 4.57, 0.39], "O244": [-0.36, 3.69, 2.88], "Hf201": [1.03, 3.21, -3.45], "O197": [-2.68, 4.09, -0.33], "O206": [-3.49, 2.66, 2.55], "Hf226": [-1.77, 4.61, 1.6], "O162": [-0.12, 1.98, -4.91], "O253": [-1.38, -5.15, 0.13], "O243": [-0.15, -5.4, 2.73], "O229": [1.43, 5.29, -2.58], "O233": [-3.77, -4.83, 1.39], "O231": [-3.27, 5.05, 3.18], "O159": [2.12, 4.18, -4.94], "Hf250": [-3.67, -4.58, 3.49], "Hf184": [-3.69, 5.72, -1.04], "O155": [-0.78, 4.73, -4.98], "Hf196": [5.76, -5.57, 1.21]}}, "change of HSE06's formation energy in a cell of twice the area, eV": 0.02, "higher_forms_without_the_electronic_search": {"r²SCAN": [{"eV_higher": 0.38, "net_spin_moment_mu_B": 0, "new_bonds_angstrom": {"Hf170–H264": 1.91, "Hf215–H264": 2.28, "Hf255–H264": 2.01}}, {"eV_higher": 1.29, "net_spin_moment_mu_B": 0, "new_bonds_angstrom": {"Hf170–H264": 2.1, "Hf263–H264": 1.88}, "broken_bonds_angstrom": {"Hf178–O186": 3.01, "O240–Hf263": 3.31}}, {"eV_higher": 1.32, "net_spin_moment_mu_B": 0, "new_bonds_angstrom": {"Hf212–H264": 2.08, "Hf226–O262": 2.36, "Hf263–H264": 1.94}, "broken_bonds_angstrom": {"O171–Hf178": 2.9, "Hf178–O186": 3.05, "Hf187–O232": 3.11, "O206–Hf226": 3.06, "O240–Hf263": 3.44}}, {"eV_higher": 1.36, "net_spin_moment_mu_B": 0, "new_bonds_angstrom": {"O193–Hf222": 2.29, "Hf261–H264": 1.99, "Hf263–H264": 1.91}, "broken_bonds_angstrom": {"O152–Hf222": 2.83, "Hf187–O232": 3.35, "O193–Hf261": 2.88}}, {"eV_higher": 1.42, "net_spin_moment_mu_B": 0, "new_bonds_angstrom": {"Hf187–H264": 1.93, "Hf245–H264": 1.88}}, {"eV_higher": 1.86, "net_spin_moment_mu_B": 0, "new_bonds_angstrom": {"O155–Hf201": 2.76, "O176–Hf221": 2.17, "Hf184–O186": 2.55, "O193–Hf222": 2.19, "Hf222–O234": 2.33, "Hf226–O262": 2.2, "Hf228–O247": 2.54, "Hf230–O237": 2.78, "O256–H264": 0.99}, "broken_bonds_angstrom": {"O152–Hf222": 3.37, "O153–Hf222": 2.99, "O176–Hf238": 2.99, "Hf178–O186": 3.29, "Hf184–O235": 2.88, "Hf187–O232": 3.1, "Hf201–O210": 3.12, "Hf226–O233": 3.36}}]}}], "agreement_of_the_functionals": {"formation_energies_of_one_sign": "3 of 3"}, "run_times": ["r²SCAN relaxation in our DFT code (263 atoms): 176 s on 16 vCPUs (AMD EPYC).", "search of the defect's forms with the learned potential PET-MAD, 2 runs (264 atoms): 211 to 429 s each on 16 vCPUs (AMD EPYC, Intel Xeon).", "r²SCAN single point with a search for lower states in our DFT code (263 atoms): 182 s on 32 vCPUs (AMD EPYC).", "r²SCAN rough single points on the proposed forms in our DFT code, 8 runs (264 atoms): 201 to 295 s each on 16 vCPUs (AMD EPYC 9755, Intel Xeon 6975P-C).", "r²SCAN relaxation in our DFT code, 31 runs (263 to 264 atoms): 13 to 33 s each on one H100.", "relaxations with a learned potential, and not DFT, 6 runs (264 atoms): 9 to 23 s each on one shared H100.", "r²SCAN single point with a search for lower states in our DFT code, 3 runs (264 atoms): 17 to 19 s each on one H100.", "HSE06 relaxation in our DFT code, 2 runs (263 to 526 atoms): 33 to 49 s each on one H200.", "HSE06 single point with a search for lower states in our DFT code (263 atoms): 1,140 s on 32 vCPUs (AMD EPYC).", "HSE06 relaxation in our DFT code, 6 runs (264 to 527 atoms): 22 to 155 s each on one H100.", "HSE06 single point with a search for lower states in our DFT code, 4 runs (264 atoms): 60 to 62 s each on one H100.", "HISS single point with a search for lower states in our DFT code, 3 runs (264 atoms): 71 to 84 s each on one H100.", "HISS single point with a search for lower states in our DFT code (263 atoms): 1,463 s on 32 vCPUs (AMD EPYC).", "TASK single point with a search for lower states in our DFT code, 3 runs (264 atoms): 18 to 20 s each on one H100.", "TASK single point with a search for lower states in our DFT code (263 atoms): 170 s on 32 vCPUs (AMD EPYC)."]}